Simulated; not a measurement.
{"step": "AlH(CH3)* → Al(CH3)* + H*", "face": "RuAl(110)", "about": "Part of a network of reactions for the thermal atomic layer deposition of RuAl on itself. The slab was cut from the crystal at rev-vdW-DF2's lattice (a = 2.993 Å), and is 6.3 Å thick, with its lowest 50% of atoms held and Al and Ru outermost. In rev-vdW-DF2 its surface energy is 42% above that of the lowest face that was tried, (100), at chemical potentials midway between those of the film's equilibria with its two neighbouring solids. In rev-vdW-DF2's tests of this slab with Cl, CO and an adatom, a finer k-mesh than the energies' moved an energy of adsorption by up to 0.007 eV (0.4%), a wider cell (where the site was the same) by 0.01 eV (0.6%), and more held layers by 0.05 eV (2.7%), where the percentages are of those energies' mean size. The clean slab has no moment in rev-vdW-DF2, but r²SCAN+rVV10 has a magnetic state that is 1 meV an atom lower, which isn't used.", "method": "Plane-wave PAW DFT in our DFT code. rev-vdW-DF2 made the structures and vibrations, from starts that learned potentials proposed, and r²SCAN+rVV10, optB88-vdW and RPBE are single points on those structures. optB88-vdW is close kin to rev-vdW-DF2, so their agreement shows little, and RPBE has no dispersion, so it binds large fragments too weakly. A star marks what is adsorbed. Each fragment is alone in its cell on a clean face, where a film that grows is crowded and rough. Energies are electronic, with no zero-point energy unless they say so. The slab is Al32Ru32, with its lowest 32 atoms held, in a cell of 1.01 nm² by 25 Å, with a dipole correction. Its k-mesh is 2×2 shifted for structures and 3×3 for energies, which are extrapolated from a Gaussian smearing of 0.2 eV. Each energy had a search for lower electronic states. rev-vdW-DF2's also tested for a magnet, and the other methods have spin only where it found one. Wavenumbers are with the slab held still, so by the reduced mass the stretch of a bond to one of its atoms is too low, by up to about half where that atom is much the lighter. Reactants and products are each at their lowest found, and apart, from runs that aren't among those timed here. Atoms count as bonded within 1.22 times the sum of their covalent radii plus 0.1 Å, and hollows of different stacking aren't told apart.", "search": "The learned potential PET-MAD began 18 scans and 40 guesses with the bonds half made, and refined the lowest, which it also tried at 24 other places. Another learned potential climbed from 32 copies of the lowest tops. DFT tried 1 of the lowest paths, and a lower one may exist. Moves between sites and conformers are taken to be faster than the step. One calculator jumped between all these structures, which is the likely cause of any warning on its trajectory's energy.", "known_errors": ["Against 15 barriers of small molecules on Ru, Rh, Ir and NiAl, derived from measurements (three are those of functionals that match molecular beams, one of them RPBE), the mean absolute error was 0.41 eV (46% of the mean size) in rev-vdW-DF2, 0.50 (55%) in r²SCAN+rVV10, 0.35 (39%) in optB88-vdW and 0.16 (18%) in RPBE. On average rev-vdW-DF2 put the 7 from the gas 0.56 eV (77%) too low, the 5 splittings on the surface 0.29 eV (31%) too low and the 3 recombinations 0.28 eV (22%) too high. In rev-vdW-DF2, 29 differences between them of over 0.2 eV (0.87 on average) were 58% off, and 86% had the right sign. So rev-vdW-DF2 missed our pass mark (0.2 eV and 25%, with differences under 50% off and 85% right in sign). RPBE met it. Trends between faces are barely tested. No measured case had a halogen, a precursor or a large ligand, or was on Mo or a silicide.", "In all 26 whole reactions that were checked against tabulated enthalpies (of metal halides, carbonyls and RuO₄), all four methods put the way from the gaseous precursor to the film too far uphill, by a mean 1.6 to 1.9 eV a molecule (47% to 57% of the mean size). Their spread doesn't show this error, and how it's shared among the steps is unknown.", "A random 162 steps were searched again on PET-MAD alone, about three times as hard and from another seed. In rev-vdW-DF2 its top was over 0.1 eV lower (about 14% of a typical barrier) in 24, and that much higher in 11. Only 10 of the lower ones were converged saddles that lead to the products, and those were at most 0.5 eV lower.", "As a test of the program alone, VASP made r²SCAN+rVV10 single points on the same structures for 1099 steps of smaller fragments without spin. Its barriers differed from our DFT code's by a mean 0.004 eV (0.6% of their mean size), and by at most 0.03."], "outcome": "The top is a saddle that was converged on DFT's forces, with a negative curvature along its mode. DFT relaxations from its two sides gave the structures before and after it. Those could stop at 0.05 eV/Å, so either may be a shelf and no true minimum.", "top_above_the_reactants_eV": {"rev-vdW-DF2": 0.05, "r²SCAN+rVV10": 0.06, "optB88-vdW": 0.07, "RPBE": 0.06, "range": "0.02 eV, of values near zero (0.02 eV without RPBE)"}, "reaction_energy_eV": {"rev-vdW-DF2": 0.09, "r²SCAN+rVV10": 0.07, "optB88-vdW": 0.11, "RPBE": 0.11, "range": "0.04 eV, of values near zero (0.04 eV without RPBE)", "signs": "agree"}, "rates": {"about": "By transition-state theory, at kT/h over the highest in free energy of the top and the two sides, with no tunnelling, diffusion or count of equivalent paths. Where two fragments meet, a constant is per site, and is to be multiplied by both coverages. The adsorbate's atoms vibrate harmonically on a rigid slab, with imaginary modes and those under 50 cm⁻¹ raised to that, which understates the entropy of what is loosely bound.", "°C": [200, 300, 400], "forward": {"rev-vdW-DF2_zero_point_change_to_the_top_eV": -0.05, "rev-vdW-DF2_prefactor_over_the_top_at_300_°C_per_s": "1.3e+13", "log10_rate_constant_per_s": {"rev-vdW-DF2": [12.1, 12.3, 12.5], "r²SCAN+rVV10": [12.3, 12.5, 12.6], "optB88-vdW": [11.9, 12.2, 12.4], "RPBE": [11.8, 12.1, 12.3], "range": [0.5, 0.4, 0.3], "range_without_RPBE": [0.4, 0.3, 0.2]}}, "backward": "In every method its free energy only falls, so it's at the theory's ceiling of kT/h, about 1e13 per s."}, "in_rev-vdW-DF2": {"apart": {"AlH(CH3)*": "Al to 2 Al and 2 Ru; H to 1 Ru", "Al(CH3)*": "Al to 2 Al and 2 Ru", "H*": "H to 2 Ru"}, "along_the_path": {"before": {"eV_against_the_top_on_the_structures_mesh": -0.05, "parting_Al1–H6_Å": 1.98, "bonded": "Al to 2 Al and 2 Ru; H to 1 Ru"}, "top": {"eV_against_the_top_on_the_structures_mesh": 0.0, "parting_Al1–H6_Å": 2.5, "bonded": "Al to 2 Al and 2 Ru; H to 1 Ru"}, "after": {"eV_against_the_top_on_the_structures_mesh": -0.08, "parting_Al1–H6_Å": 3.08, "bonded": "Al to 2 Al and 2 Ru; H to 2 Ru"}}, "at_the_top": {"bonds_to_the_slab_Å": {"Al1–Ru(s)": [2.43, 2.51], "Al1–Al(s)": [2.87, 2.88], "H6–Ru(s)": [1.66]}, "own_bonds_Å": {"Al1–C2": 1.96, "C2–H3": 1.1, "C2–H4": 1.1, "C2–H5": 1.1}, "bader_charge_e": 0.87, "bader_charges_e": {"Al1": 1.78, "C2": -0.73, "H3": 0.01, "H4": 0.01, "H5": 0.01, "H6": -0.21}, "work_function_eV": {"clean": 4.91, "with_it": 4.72}, "d_band_centre_of_the_bonded_atoms_when_clean_eV": -0.83, "largest_move_of_a_slab_atom_Å": 0.15, "wavenumbers_cm-1": "385i 34 67 84 162 189 209 248 618 632 644 1163 1390 1397 1739 2935 3009 3022", "structure_Å": "Al1 0.00 0.00 1.94; C2 -0.09 -0.12 3.89; H3 -0.80 0.63 4.28; H4 -0.42 -1.11 4.23; H5 0.90 0.09 4.34; H6 1.51 1.94 1.47; Al(s) -1.74 1.17 -0.03; Al(s) 1.68 -1.24 -0.03; Ru(s) 0.89 1.27 0.08; Ru(s) -0.93 -1.31 0.01"}}, "notes": ["In rev-vdW-DF2, optB88-vdW, RPBE the top lies below the reactants or the products, so the barrier is only the rise to the higher of those."], "run_times": ["a search for a fragment's poses with the learned potential PET-MAD (70 atoms): 175 s on 16 vCPUs (AMD EPYC).", "a search for a step's saddles with the learned potential PET-MAD (70 atoms): 983 s on 16 vCPUs (Intel Xeon).", "rev-vdW-DF2 search for a saddle and its ends in our DFT code, with the learned potential PET-MAD choosing the steps (70 atoms): 269 s on 16 vCPUs (Intel Xeon).", "rev-vdW-DF2 relaxation of a slab in our DFT code (64 atoms): 22 s on 16 vCPUs (AMD EPYC).", "rev-vdW-DF2 single point on a slab in our DFT code, with a search for lower electronic states, 3 runs (64 to 70 atoms): 15 to 615 s each on 16 vCPUs (AMD EPYC, Intel Xeon).", "r²SCAN+rVV10 single point on a slab in our DFT code, with a search for lower electronic states, 2 runs (64 to 70 atoms): 168 to 202 s each on 16 vCPUs (AMD EPYC, Intel Xeon).", "optB88-vdW single point on a slab in our DFT code, with a search for lower electronic states, 2 runs (64 to 70 atoms): 29 to 76 s each on 16 vCPUs (AMD EPYC, Intel Xeon).", "RPBE single point on a slab in our DFT code, with a search for lower electronic states, 2 runs (64 to 70 atoms): 24 to 49 s each on 16 vCPUs (AMD EPYC).", "searches for saddles and their ends with a learned potential, and not DFT (70 atoms): 16 s on one shared H100.", "rev-vdW-DF2 force constants of an adsorbate by finite differences in our DFT code (70 atoms): 904 s on 16 vCPUs (AMD EPYC)."]}